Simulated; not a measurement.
{"formula": "VPd14Pt", "space_group": "P4/mmm", "property": "relaxed structure and formation energy", "method": {"name": "r²SCAN", "program": "dft", "known_error": "On magnetic metals in our tests, it missed measured formation enthalpies by 0.08 eV per atom and volumes by 2% on average. Its competing phases and elements may have used any of our builds. Put on one zero, their energies agreed within 0.13 meV per atom in nine of ten, but about one magnetic run in fifty ended in another state."}, "notes": ["A learned potential took the relaxation's first steps, and DFT finished it. No distortion of lower symmetry was looked for, except any that an order of spins or orbitals brings, so the crystal may be unstable against one.", "The values with spin–orbit coupling rest on a further run, with no atom moved and the spins started along c. All the others leave it out.", "The hull is built from a list of measured and predicted phases of these elements, in the same method. Most of those were relaxed by a learned potential and then loosely by DFT, which in a few left the potential's cell as it was.", "In our tests the cohesive energies of 22 transition metals missed by 0.4 eV per atom on average, and a compound carries its elements' errors in proportion.", "The states at the Fermi level are averaged over about 0.1 eV.", "A label such as Pd1 counts that element's sites, in the structure's order.", "The formation energy is relative to bcc V, fcc Pd (ferromagnetic in r²SCAN, unlike the real metal; the moments lower that metal by about 10 meV per Pd atom) and fcc Pt.", "Our list of phases has no other structure of this formula, so none was compared.", "r²SCAN can give a metal moments that are too large, or that the real one lacks, and can choose the wrong order."], "values": {"formation_energy_eV_per_atom": -0.096, "energy_above_hull_meV_per_atom": 16, "cohesive_energy_eV_per_atom": 4.33, "band_gap_eV": 0.0, "states_at_fermi_level_per_eV_per_atom": 1.22, "unenhanced_sommerfeld_coefficient_mJ_per_K2_per_mol_of_atoms": 2.88, "density_g_per_cm3": 12.13, "volume_Å3_per_atom": 14.86, "magnetic_order": "ferrimagnetic", "kind_of_order_is_decided_in_this_method": true, "net_moment_μB_per_formula_unit": 1.9, "formation_energy_with_spin_orbit_eV_per_atom": -0.098, "band_gap_with_spin_orbit_eV": 0.0, "states_at_fermi_level_with_spin_orbit_per_eV_per_atom": 1.29, "dimensions_of_bonding": 3, "is_polar": false, "nearest_neighbours_Å": {"V–Pd": 2.72, "Pd–Pd": 2.73, "Pd–Pt": 2.75}, "neighbours": {"V": "12 Pd (8 at 2.72 and 4 at 2.76 Å) [cuboctahedron]", "Pd1, Pd2 and Pd3": "12 Pd at 2.76 to 2.80 Å [cuboctahedron]", "Pd4": "8 Pd at 2.73 Å, 2 V at 2.76 Å and 2 Pt at 2.76 Å [cuboctahedron]", "Pd5": "1 V at 2.72 Å, 10 Pd at 2.73 to 2.80 Å and 1 Pt at 2.75 Å [cuboctahedron]", "Pt": "12 Pd (8 at 2.75 and 4 at 2.76 Å) [cuboctahedron]"}, "shortest_distances_of_other_pairs_Å": {"V–Pt": 3.9}, "lowest_mixture_of_other_formulas": [{"formula": "VPd17", "space_group": "C2/m", "share_of_atoms": 0.75, "formation_energy_eV_per_atom": -0.088, "structure_is_from": "our own calculations"}, {"formula": "VPd4Pt3", "space_group": "Immm", "share_of_atoms": 0.167, "formation_energy_eV_per_atom": -0.276, "structure_is_from": "Alexandria"}, {"formula": "Pd", "share_of_atoms": 0.083}], "energy_above_that_mixture_meV_per_atom": 16}, "structure": {"cell": {"a": 5.52, "c": 7.8}, "sites": [["V", "1a", 0, 0, 0], ["Pd", "1b", 0, 0, 0.5], ["Pd", "1d", 0.5, 0.5, 0.5], ["Pd", "2e", 0, 0.5, 0.5], ["Pd", "2f", 0, 0.5, 0], ["Pd", "8r", 0.2471, 0.2471, 0.245], ["Pt", "1c", 0.5, 0.5, 0]], "relaxed_in": "r²SCAN", "before_relaxation": {"source": "a calculated one from the Alexandria database", "space_group": "P4/mmm", "cell": {"a": 5.587, "c": 7.808}, "sites": [["V", "1a", 0, 0, 0], ["Pd", "1b", 0, 0, 0.5], ["Pd", "1d", 0.5, 0.5, 0.5], ["Pd", "2e", 0, 0.5, 0.5], ["Pd", "2f", 0, 0.5, 0], ["Pd", "8r", 0.2462, 0.2462, 0.2438], ["Pt", "1c", 0.5, 0.5, 0]]}}, "run_times": {"relaxation_and_ground_state": ["The learned potential PET-OMat, first guess at the structure, which DFT may not use (16 atoms): 9 s on 4 vCPUs (AMD EPYC).", "r²SCAN single point (16 atoms, 36 k-points, spin-polarised): 99 s on 4 vCPUs (Intel Xeon).", "r²SCAN single point (16 atoms, 245 k-points, spin-polarised, light settings): 2.3 min on 16 vCPUs (AMD EPYC).", "r²SCAN relaxation, 2 runs (spin-polarised): 18 s (16 atoms, 150 k-points, 5 steps) and 55 s (32 atoms, 100 k-points, 4 steps) on 16 vCPUs.", "r²SCAN single point, 3 runs (16 atoms, light settings): from 22 s (245 k-points) to 42 s (192 k-points, spin-polarised) on 4 vCPUs (Intel Xeon), summing to 1.7 min.", "r²SCAN single point, 11 runs (spin-polarised): from 9 s (16 atoms, 245 k-points, light settings) to 1.8 min (32 atoms, 324 k-points) on 16 vCPUs, summing to 8.2 min.", "r²SCAN single point with band energies (16 atoms, 864 k-points, bands at 100 k-points, spin-polarised): 67 s on 16 vCPUs (Intel Xeon).", "r²SCAN single point with density of states (16 atoms, 72 k-points, 576-point k-mesh for the density of states, spin-polarised): 19 s on 16 vCPUs (Intel Xeon).", "r²SCAN+SOC single point with density of states (16 atoms, 72 k-points, 576-point k-mesh for the density of states): 1.9 min on 16 vCPUs (Intel Xeon).", "Together these used 4.2 vCPU-hours."]}}